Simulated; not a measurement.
{"formula": "CaAl2", "space_group": "Fd-3m", "property": "the elastic constants, and the bulk, shear and Young's moduli, in a hybrid", "method": {"name": "small strains in a hybrid, starting from the crystal as relaxed in r²SCANh", "program": "dft", "run_in": "r²SCANh", "as_run": ["The DFT code strained the relaxed crystal in r²SCANh. Its stresses are corrected for a coarse k-mesh by runs of r²SCAN. r²SCAN has next to no gap there, so that correction is rough. With unscreened exchange a metal's shear constants may be further off."], "in_general": "The crystal is strained slightly along each independent direction, in the hybrid that relaxed it and its own magnetic order. Each cell's atoms are relaxed on a coarse k-mesh, and r²SCAN's change of stress on a fine one corrects for that, except in a magnetic or correlated insulator, or where a strain nearly closes r²SCAN's gap. The moduli are Hill's means at 0 K. The DFT code relaxes the crystal and each strained cell's atoms, and gives the stresses. Our own scripts combine them and fit the constants."}, "caution": "Some of these results are doubtful; see the notes after them.", "structure": {"origin_choice": 2, "cell": {"a": 7.99}, "sites": [["Ca", "8a", 0.125, 0.125, 0.125], ["Al", "16d", 0.5, 0.5, 0.5]], "relaxed_in": "r²SCANh", "starting_structure": "a measured one from the Crystallography Open Database"}, "values": {"bulk_modulus_in_GPa": 61, "shear_modulus_in_GPa": 46, "Young's_modulus_in_GPa": 110}, "notes_on_the_results": {"notes": ["The DFT code strained the relaxed crystal in r²SCANh. Its stresses are corrected for a coarse k-mesh by runs of r²SCAN. r²SCAN has next to no gap there, so that correction is rough. With unscreened exchange a metal's shear constants may be further off.", "Elastic constants in GPa (atoms relaxed under strains of about 2%): C₁₁ = 124, C₁₂ = 29.0, C₄₄ = 44.7.", "A polycrystal, by Hill's mean: bulk modulus 60.8 GPa, shear modulus 45.8 GPa, Young's modulus 110 GPa, Poisson's ratio 0.20.", "With 216 k-points on the coarse mesh in place of 125, the bulk and shear moduli are 60.5 and 42.9 GPa, and single strains' stiffnesses move by up to 9%.", "Held at the hybrid's lattice and not its own, and with its atoms relaxed, r²SCAN gives a bulk modulus of 60.0 GPa and a shear modulus of 45.0 GPa."], "on_the_method": {"caveats": ["With 216 k-points on the coarse mesh in place of 125, the bulk and shear moduli are 60.5 and 42.9 GPa, and single strains' stiffnesses move by up to 9%."]}}, "run_times": {"this_calculation": ["r²SCAN relaxation in a fixed cell for the elastic constants, 3 runs (6 atoms, 12×12×12 k-mesh): from 4 s (1 step) to 31 s (3 steps) on 16 vCPUs, summing to 44 s.", "r²SCANh relaxation in a fixed cell for the elastic constants, 2 runs (6 atoms, 5×5×5 k-mesh): 31 s (1 step) and 2.1 min (2 steps) on 16 vCPUs.", "r²SCAN single point for the elastic constants, 4 runs (6 atoms): from 2 s (5×5×5 k-mesh) to 3 s (6×6×6 k-mesh) on 4 vCPUs (Intel Xeon), summing to 11 s.", "r²SCAN single point for the elastic constants, 2 runs (6 atoms, 12×12×12 k-mesh): 6 s each on 16 vCPUs (AMD EPYC).", "r²SCANh single point for the elastic constants, 2 runs (6 atoms, 6×6×6 k-mesh): 28 to 48 s each on 16 vCPUs (AMD EPYC).", "Together these used 78 vCPU-minutes."]}}